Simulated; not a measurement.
{"formula": "TiFe6Ge6", "space_group": "P6/mmm", "property": "dilute substitutional solute", "of": {"solute": "S"}, "method": {"name": "r²SCAN supercell, relaxed in a fixed cell and corrected for its strain", "program": "dft", "known_error": "In pure non-magnetic metals, plain r²SCAN missed 22 measured heats of solution by 0.13 eV on average and up to 0.5, 32 changes of volume by 0.6 Å³ and up to 3.8, with transition metals' the worst, and 18 bindings with a vacancy by 0.07 eV and up to 0.2, and all three heats at saturation were 0.3 to 0.7 eV too high; no compound was checked; no magnet was checked in this functional."}, "notes": ["One atom of S took the place of one of Ge or Ti or Fe in an antiferromagnetic supercell of 52 atoms that repeats every 9.5 Å, and the atoms were relaxed in the fixed cell. Each of five unlike sites was calculated.", "An element's sites are numbered in the order in which the structure lists them.", "The remaining notes are on the crystal's structure and ground state.", "r²SCAN puts the magnetic metals Cr, Fe and Co too low in energy beside many of their compounds, so one that has been made can seem unstable, most of all where that element is among its competing phases.", "r²SCAN can give a metal moments that are too large, or that the real one lacks, and can choose the wrong order."], "caution": "Some of these results are doubtful; see the notes after them.", "values": {"replaces": "Ge", "site": ["Ge", "2e", 0, 0, 0.3308], "heat_of_solution_from_its_element_eV": -0.06, "chemical_potential_of_the_replaced_atom_for_that_heat_from_its_element_eV": 0.0, "heat_of_solution_at_saturation_eV": 1.8, "change_of_volume_Å3_per_solute_atom": 2.7}, "structure": {"cell": {"a": 5.024, "c": 8.077}, "sites": [["Ti", "1a", 0, 0, 0], ["Fe", "6i", 0.5, 0, 0.2494], ["Ge", "2c", "1/3", "2/3", 0], ["Ge", "2d", "1/3", "2/3", 0.5], ["Ge", "2e", 0, 0, 0.3308]], "relaxed_in": "r²SCAN", "starting_structure": "a calculated one from the Materials Project"}, "ground_state": {"method": "r²SCAN", "program": "dft", "energy_above_hull_meV_per_atom": 7, "magnetic_order": "antiferromagnetic"}, "notes_on_the_results": {"notes": ["Its heat of solution on Ge3 is −0.06 eV, counted from orthorhombic S₈ (space group Fddd), so dissolving it gives off heat. That is for the growth of the host that favours the solute most, with a chemical potential, counted from the element at 0 K, of 0.00 eV for Ge, in equilibrium with elemental Ge. The heat would be 0.66 eV on Ge2, 0.67 eV on Ge1, 2.16 eV on Ti and 3.36 eV on Fe, in the growth that favours each. At saturation the heat on Ge3 is 1.80 eV, with chemical potentials, counted from the elements at 0 K, of −1.86 eV for S and 0.00 eV for Ge, in equilibrium with elemental Ge, solid Fe₃Ge from the Materials Project, solid TiFeGe from our own calculations and solid TiS from the Materials Project. That heat depends on how stable solid TiFeGe really is, for which only a predicted structure was used. The higher the heat at saturation, the less dissolves.", "With the S on Ge3, relaxing moves the nearest atoms: 6 Fe by under 0.01 Å; 1 Ti by 0.02 Å inwards; 1 Ge by 0.22 Å outwards. The S ends 0.32 Å off the site, and as nearest neighbours has 1 Ti at 2.33 Å, 6 Fe at 2.53 Å and 1 Ge at 3.27 Å. By the cell's stress and the host's bulk modulus, each atom of S would swell the crystal by 2.7 Å³, or 20% of a mean atom's volume. The S itself has next to no moment. The cell has a net moment of 0.12 μB.", "On Ge2 the S would change the volume by +0.2 Å³, and has 6 Fe at 2.43 Å and 3 Ge at 3.09 Å. On Ge1 it would change the volume by −1.1 Å³, and has 6 Fe at 2.46 Å, 3 Ti at 2.80 Å and 3 Ge at 3.00 Å. On Ti it would change the volume by +9.4 Å³, ends 1.11 Å off the site, and has 3 Fe at 2.29 to 2.47 Å and 3 Ge at 2.30 to 2.71 Å. On Fe it would change the volume by +12.0 Å³, ends 0.91 Å off the site, and has 4 Ge at 2.23 to 2.64 Å and 2 Fe at 2.31 Å.", "No site between the atoms was calculated. Each cell was relaxed again after the S had been pushed 0.3 Å off its place, so that no symmetry could hold it. That lowered the cell's energy by 1.45 eV for the lone S on Ti and 0.09 eV for the lone S on Fe, and the results above are for those forms. A lower form may still have been missed. Zero-point motion and the entropy of vibrations are left out.", "Only the neutral solute was calculated. The host's bands only touch or overlap slightly, so the real crystal may have a gap, and a charged solute may then cost less."]}, "run_times": {"this_property": ["Choice of a supercell: 2 s on 16 vCPUs (AMD EPYC).", "r²SCAN single point, 10 runs (spin-polarised): from 40 s (13 atoms, 864 k-points) to 10 min (52 atoms, 6×6×6 k-mesh) on 16 vCPUs (AMD EPYC), summing to 44 min.", "r²SCAN relaxation in a fixed cell, 17 runs (52 atoms, 3×3×3 k-mesh, spin-polarised): from 71 s (4 steps) to 4.9 min (8 steps) on 16 vCPUs (AMD EPYC), summing to 37 min.", "Together these used 22 vCPU-hours.", "Its runs, timed or not, include those on the perfect crystal, but not any shared ones behind its elements' energies and its competing phases."]}}